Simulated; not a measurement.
{"material": "amorphous B₀.₉P₀.₁O₁.₆ on Si", "family": "amorphous insulators on silicon, germanium and other cubic channels", "design": {"channel": "Si", "host": "B", "guest": "P", "share": 0.1, "nitrogen": 0}, "what": "one periodic stack of amorphous B₀.₉P₀.₁O₁.₆ and Si(001), with two interfaces", "formula": "B49O102P5Si88", "method": "A stack is periodic, with two abrupt interfaces on Si(001), and has no native oxide, interlayer, hydrogen or fixed charge. The insulator has just enough extra anions to take the electrons of the faces' cut bonds. The insulator was melted and quenched between the faces by the learned potential PET-MAD, with every mass set to 25 u, under restraints that keep the channel whole, its back bonds free of anions, the anions apart and the film unpolarised. Then r²SCAN relaxed it for up to about eight steps at one k-point, with the channel's inner planes held, and lined up the two sides by the potentials at their atoms. The insulator's edges are medians over 5 cells of the glass alone, which PET-MAD quenched and r²SCAN relaxed. They are from PBE0 with 1/ε∞ of exact exchange, in one snapshot of PET-MAD's zero-point and 300 K vibrations. The channel's edges are HSE06's at r²SCAN's lattice, with the valence edge raised as spin–orbit coupling raises r²SCAN's. The code is our DFT code, but for the channel's lattice and spin–orbit shift and the glass's ε∞, which are VASP's.", "check_against_measurements": {"summary": "This method failed its check, against internal photoemission from one group on 12 channels and photoemission from seven groups on silicon. Between channels, a change in the insulator's conduction edge over the channel's valence edge was 0.68 eV off (root mean square), where 0.5 was allowed and predicting no change gives 0.70. A change of insulator was 0.69 eV off for electrons, against 0.64, and 0.87 for holes, against 0.92. Without silica, both were about twice as far off as predicting no change. Against internal photoemission, the conduction edges of insulators other than silica lay 0.5 eV too low on silicon, on average, and 0.5 eV too high on germanium. Barriers for holes were 0.7 eV too high on average, and Al₂O₃'s and HfO₂'s on silicon 0.9 to 2.3 eV too high. Nine of the alloy channels weren't compared, SiGe among them. The channel's gap, which the barrier for electrons subtracts, is unchecked, as are the density, the permittivity and the bonds.", "properties": {}}, "caveats": ["The potential feels no long-range field, and it sets where the ions near the interface end up, and so the interface's dipole. Melting eight pairs again in r²SCAN moved their mean barriers by up to 0.7 eV, and the standard errors leave that out.", "A stack has a gap if r²SCAN gives it over 0.3 eV at its one k-point. The others are averaged in, and the mean is unsound if they are the majority.", "By our own rule, a cell is partly crystallised if its cations' strongest Bragg peak is over half a perfect crystal's. Glassy ones have 0.15 to 0.4 of it, and some lie between.", "The hybrid's gaps of these glasses can miss those of real films by about 2 eV either way. Silica's is 9.9 eV against a measured 8.9 (Afanas'ev and Stesmans, 2000)."], "this_stack": {"electron_barrier_ev": 4.004, "hole_barrier_ev": 5.393, "r2scan_gap_at_one_k_point_ev": 1.037}, "mean_of_all_stacks": {"electron_barrier_ev": 4.052, "hole_barrier_ev": 5.343, "percent_with_a_gap": 70.0}, "partly_crystallised": false, "strongest_bragg_peak_of_the_cations": 0.184, "mean_atom_of_the_channel_faces": {"bonds_to_insulator_anions": 2.0, "bonds_to_insulator_cations": 0.0, "bonds_along_the_face": 0.0, "share_with_under_four_bonds": 0.062}, "largest_force_left_ev_angstrom": 0.147, "quench_ps": 14.1, "structure_from_learned_potential": {"lattice_angstrom": [[10.88, 0.0, 0.0], [0.0, 10.88, 0.0], [0.0, 0.0, 34.144]], "sites_fractional": [["Si", 0.9896, 0.9726, 0.3949], ["Si", 0.2618, 0.2628, 0.3957], ["Si", 0.9519, 0.4758, 0.3798], ["Si", 0.2671, 0.7571, 0.3995], ["Si", 0.465, 0.9736, 0.4], ["Si", 0.7682, 0.2639, 0.3929], ["Si", 0.4714, 0.465, 0.3993], ["Si", 0.7655, 0.8119, 0.4143], ["Si", 0.1228, 0.3727, 0.3563], ["Si", 0.3709, 0.1197, 0.3578], ["Si", 0.1308, 0.8656, 0.3576], ["Si", 0.3764, 0.6177, 0.3604], ["Si", 0.6185, 0.3699, 0.3579], ["Si", 0.8759, 0.116, 0.3572], ["Si", 0.6239, 0.8707, 0.3634], ["Si", 0.8526, 0.6444, 0.3585], ["Si", 0.9979, 0.2442, 0.3176], ["Si", 0.2473, 0.9972, 0.3179], ["Si", 0.9982, 0.7453, 0.3186], ["Si", 0.2493, 0.5014, 0.3186], ["Si", 0.4974, 0.2445, 0.3182], ["Si", 0.7432, 0.9956, 0.3195], ["Si", 0.5018, 0.7463, 0.3208], ["Si", 0.7466, 0.4983, 0.319], ["Si", 0.125, 0.125, 0.2788], ["Si", 0.375, 0.375, 0.2788], ["Si", 0.125, 0.625, 0.2788], ["Si", 0.375, 0.875, 0.2788], ["Si", 0.625, 0.125, 0.2788], ["Si", 0.875, 0.375, 0.2788], ["Si", 0.625, 0.625, 0.2788], ["Si", 0.875, 0.875, 0.2788], ["Si", 0.0, 0.0, 0.239], ["Si", 0.25, 0.25, 0.239], ["Si", 0.0, 0.5, 0.239], ["Si", 0.25, 0.75, 0.239], ["Si", 0.5, 0.0, 0.239], ["Si", 0.75, 0.25, 0.239], ["Si", 0.5, 0.5, 0.239], ["Si", 0.75, 0.75, 0.239], ["Si", 0.125, 0.375, 0.1991], ["Si", 0.375, 0.125, 0.1991], ["Si", 0.125, 0.875, 0.1991], ["Si", 0.375, 0.625, 0.1991], ["Si", 0.625, 0.375, 0.1991], ["Si", 0.875, 0.125, 0.1991], ["Si", 0.625, 0.875, 0.1991], ["Si", 0.875, 0.625, 0.1991], ["Si", 0.0, 0.25, 0.1593], ["Si", 0.25, 0.0, 0.1593], ["Si", 0.0, 0.75, 0.1593], ["Si", 0.25, 0.5, 0.1593], ["Si", 0.5, 0.25, 0.1593], ["Si", 0.75, 0.0, 0.1593], ["Si", 0.5, 0.75, 0.1593], ["Si", 0.75, 0.5, 0.1593], ["Si", 0.125, 0.125, 0.1195], ["Si", 0.375, 0.375, 0.1195], ["Si", 0.125, 0.625, 0.1195], ["Si", 0.375, 0.875, 0.1195], ["Si", 0.625, 0.125, 0.1195], ["Si", 0.875, 0.375, 0.1195], ["Si", 0.625, 0.625, 0.1195], ["Si", 0.875, 0.875, 0.1195], ["Si", 0.9989, 0.9998, 0.0796], ["Si", 0.2548, 0.2488, 0.0805], ["Si", 0.996, 0.5005, 0.0794], ["Si", 0.2477, 0.7545, 0.0816], ["Si", 0.5032, 0.001, 0.078], ["Si", 0.7471, 0.2523, 0.0766], ["Si", 0.5038, 0.4956, 0.0806], ["Si", 0.7524, 0.7504, 0.0788], ["Si", 0.1287, 0.3762, 0.0434], ["Si", 0.3804, 0.1305, 0.0386], ["Si", 0.1244, 0.8722, 0.0401], ["Si", 0.385, 0.6361, 0.0471], ["Si", 0.6158, 0.3754, 0.0354], ["Si", 0.877, 0.1239, 0.0381], ["Si", 0.635, 0.8809, 0.0379], ["Si", 0.8746, 0.6235, 0.0374], ["Si", 0.0339, 0.2257, 0.0042], ["Si", 0.2342, 0.0177, 0.0044], ["Si", 0.9923, 0.7604, 0.9981], ["Si", 0.2517, 0.5213, 0.0114], ["Si", 0.4979, 0.2445, 0.991], ["Si", 0.788, 0.9729, 0.9965], ["Si", 0.5171, 0.7383, 0.0034], ["Si", 0.7171, 0.5292, 0.9994], ["B", 0.7058, 0.9629, 0.478], ["O", 0.3165, 0.8144, 0.8441], ["B", 0.6777, 0.4649, 0.5969], ["B", 0.063, 0.83, 0.8669], ["O", 0.3636, 0.4586, 0.9125], ["B", 0.279, 0.8584, 0.8798], ["O", 0.2543, 0.621, 0.5751], ["O", 0.6711, 0.9723, 0.5627], ["O", 0.5313, 0.513, 0.44], ["B", 0.8425, 0.9951, 0.7547], ["O", 0.6154, 0.6348, 0.9877], ["B", 0.5259, 0.3941, 0.6448], ["B", 0.8993, 0.3407, 0.8869], ["O", 0.2191, 0.6306, 0.9191], ["B", 0.4161, 0.3153, 0.8378], ["O", 0.3033, 0.6156, 0.7634], ["O", 0.5013, 0.3917, 0.8246], ["O", 0.7305, 0.88, 0.6818], ["O", 0.1912, 0.6635, 0.7061], ["O", 0.325, 0.269, 0.6719], ["O", 0.8736, 0.492, 0.7145], ["O", 0.8702, 0.6219, 0.7697], ["O", 0.1363, 0.1026, 0.4922], ["B", 0.243, 0.0867, 0.5127], ["O", 0.4076, 0.9937, 0.5779], ["B", 0.9331, 0.5525, 0.7967], ["O", 0.733, 0.0804, 0.4903], ["O", 0.5038, 0.8265, 0.6692], ["B", 0.8429, 0.6035, 0.7315], ["O", 0.2116, 0.6924, 0.4385], ["B", 0.21, 0.6386, 0.6126], ["O", 0.5394, 0.4063, 0.5015], ["P", 0.0249, 0.3446, 0.6262], ["O", 0.6929, 0.4392, 0.7893], ["O", 0.7741, 0.0327, 0.7861], ["B", 0.3672, 0.8752, 0.9469], ["P", 0.6227, 0.8567, 0.6523], ["O", 0.6749, 0.3703, 0.5707], ["B", 0.6746, 0.1149, 0.9444], ["O", 0.4511, 0.6823, 0.8094], ["B", 0.9846, 0.1748, 0.74], ["O", 0.9446, 0.3603, 0.6643], ["O", 0.8452, 0.2364, 0.8757], ["O", 0.8313, 0.8768, 0.7429], ["O", 0.028, 0.3337, 0.8924], ["B", 0.6118, 0.8929, 0.5389], ["B", 0.1904, 0.6364, 0.4739], ["O", 0.1289, 0.117, 0.9912], ["B", 0.7893, 0.8151, 0.7111], ["B", 0.7649, 0.1757, 0.4667], ["B", 0.8169, 0.5233, 0.9249], ["O", 0.7854, 0.6892, 0.7093], ["B", 0.7869, 0.5977, 0.4637], ["O", 0.3174, 0.1522, 0.6142], ["O", 0.9276, 0.0691, 0.7364], ["O", 0.0404, 0.0417, 0.4342], ["P", 0.0816, 0.3608, 0.9334], ["O", 0.7102, 0.5136, 0.4803], ["O", 0.877, 0.7159, 0.6092], ["O", 0.0687, 0.8211, 0.8274], ["O", 0.542, 0.2239, 0.5408], ["O", 0.8882, 0.8649, 0.9865], ["O", 0.9585, 0.7872, 0.8858], ["O", 0.2709, 0.5981, 0.6443], ["B", 0.2621, 0.7051, 0.5457], ["B", 0.6503, 0.0396, 0.5956], ["B", 0.3431, 0.3826, 0.9454], ["O", 0.7096, 0.1962, 0.4312], ["B", 0.4164, 0.6104, 0.779], ["B", 0.1315, 0.6117, 0.9485], ["O", 0.6047, 0.1485, 0.976], ["O", 0.8502, 0.2615, 0.4765], ["O", 0.027, 0.6088, 0.8162], ["O", 0.7304, 0.5752, 0.5869], ["B", 0.401, 0.8809, 0.5604], ["O", 0.4933, 0.0394, 0.4419], ["O", 0.8377, 0.6479, 0.9223], ["O", 0.6275, 0.9852, 0.6309], ["O", 0.1175, 0.5335, 0.4751], ["B", 0.4328, 0.0999, 0.4712], ["O", 0.2905, 0.9548, 0.9653], ["B", 0.3788, 0.7061, 0.8415], ["O", 0.9022, 0.4338, 0.8056], ["O", 0.3685, 0.8702, 0.9073], ["O", 0.7675, 0.4727, 0.9577], ["O", 0.3654, 0.8654, 0.4108], ["O", 0.7577, 0.0232, 0.952], ["P", 0.5557, 0.4016, 0.7802], ["B", 0.7554, 0.68, 0.6072], ["B", 0.2053, 0.6713, 0.7456], ["O", 0.9115, 0.588, 0.469], ["O", 0.9774, 0.8045, 0.6706], ["O", 0.7294, 0.9325, 0.4404], ["O", 0.1572, 0.8798, 0.8882], ["O", 0.291, 0.8247, 0.5552], ["O", 0.4987, 0.5228, 0.7645], ["B", 0.9273, 0.4773, 0.6794], ["O", 0.1999, 0.1941, 0.4332], ["O", 0.8413, 0.4492, 0.8936], ["B", 0.9977, 0.5079, 0.4837], ["B", 0.7552, 0.1407, 0.8049], ["O", 0.1513, 0.3863, 0.6276], ["O", 0.9098, 0.8499, 0.4067], ["O", 0.5078, 0.8278, 0.5479], ["B", 0.2455, 0.5752, 0.6832], ["O", 0.1204, 0.7346, 0.7669], ["B", 0.3713, 0.2401, 0.636], ["O", 0.462, 0.2209, 0.4769], ["O", 0.3378, 0.4506, 0.9812], ["O", 0.2443, 0.6791, 0.5069], ["B", 0.6237, 0.2546, 0.5703], ["B", 0.1259, 0.1122, 0.4525], ["O", 0.4469, 0.7998, 0.9664], ["B", 0.5916, 0.4778, 0.4735], ["O", 0.043, 0.2702, 0.7413], ["O", 0.3709, 0.6161, 0.8688], ["O", 0.7422, 0.6921, 0.4417], ["O", 0.345, 0.0419, 0.4928], ["O", 0.8029, 0.2475, 0.7907], ["O", 0.4728, 0.3042, 0.6215], ["O", 0.2695, 0.4636, 0.6995], ["O", 0.0983, 0.7019, 0.6144], ["O", 0.6641, 0.1663, 0.9084], ["O", 0.6297, 0.4546, 0.6337], ["B", 0.3162, 0.5676, 0.9015], ["B", 0.7993, 0.3715, 0.7947], ["O", 0.0577, 0.4975, 0.9425], ["O", 0.337, 0.2459, 0.8497], ["B", 0.9419, 0.2736, 0.5773], ["O", 0.6917, 0.1356, 0.8402], ["O", 0.2113, 0.3187, 0.9385], ["O", 0.6645, 0.755, 0.6214], ["O", 0.9753, 0.4077, 0.5064], ["O", 0.6576, 0.8757, 0.502], ["O", 0.1652, 0.6239, 0.9887], ["O", 0.4707, 0.4298, 0.6784], ["O", 0.9706, 0.5714, 0.6563], ["O", 0.9443, 0.3962, 0.5897], ["O", 0.9946, 0.2094, 0.6087], ["B", 0.3539, 0.3846, 0.6846], ["B", 0.0714, 0.7216, 0.8032], ["B", 0.3235, 0.0864, 0.581], ["O", 0.8676, 0.3768, 0.4037], ["P", 0.9815, 0.7083, 0.641], ["B", 0.9384, 0.7196, 0.9177], ["O", 0.4294, 0.2856, 0.9512], ["O", 0.2416, 0.1119, 0.5514], ["O", 0.537, 0.2907, 0.7573], ["O", 0.9071, 0.2321, 0.5422], ["B", 0.9096, 0.302, 0.5088], ["O", 0.6647, 0.1644, 0.5949], ["B", 0.7317, 0.1791, 0.8749], ["O", 0.3614, 0.3664, 0.4098], ["O", 0.028, 0.7161, 0.9491], ["O", 0.9928, 0.2887, 0.9614], ["B", 0.5135, 0.2852, 0.5071]]}, "structure_after_r2scan": {"lattice_angstrom": [[10.88, 0.0, 0.0], [0.0, 10.88, 0.0], [0.0, 0.0, 34.144]], "sites_fractional": [["Si", 0.9905, 0.9831, 0.395], ["Si", 0.2624, 0.2728, 0.3951], ["Si", 0.9503, 0.4816, 0.3789], ["Si", 0.2657, 0.7691, 0.4006], ["Si", 0.4584, 0.989, 0.4011], ["Si", 0.7681, 0.272, 0.3907], ["Si", 0.4745, 0.4712, 0.3984], ["Si", 0.757, 0.8468, 0.4158], ["Si", 0.1245, 0.3818, 0.3565], ["Si", 0.3663, 0.127, 0.3572], ["Si", 0.1282, 0.871, 0.3578], ["Si", 0.3762, 0.6264, 0.3619], ["Si", 0.6179, 0.376, 0.3564], ["Si", 0.8774, 0.1231, 0.3567], ["Si", 0.62, 0.8884, 0.3646], ["Si", 0.8496, 0.6478, 0.3578], ["Si", 0.0016, 0.2491, 0.3175], ["Si", 0.2475, 0.9984, 0.3176], ["Si", 0.9989, 0.7466, 0.3185], ["Si", 0.2535, 0.5066, 0.3186], ["Si", 0.4979, 0.2463, 0.3177], ["Si", 0.7455, 0.9997, 0.3192], ["Si", 0.5048, 0.7517, 0.3219], ["Si", 0.7488, 0.5001, 0.318], ["Si", 0.125, 0.125, 0.2788], ["Si", 0.375, 0.375, 0.2788], ["Si", 0.125, 0.625, 0.2788], ["Si", 0.375, 0.875, 0.2788], ["Si", 0.625, 0.125, 0.2788], ["Si", 0.875, 0.375, 0.2788], ["Si", 0.625, 0.625, 0.2788], ["Si", 0.875, 0.875, 0.2788], ["Si", 0.0, 0.0, 0.239], ["Si", 0.25, 0.25, 0.239], ["Si", 0.0, 0.5, 0.239], ["Si", 0.25, 0.75, 0.239], ["Si", 0.5, 0.0, 0.239], ["Si", 0.75, 0.25, 0.239], ["Si", 0.5, 0.5, 0.239], ["Si", 0.75, 0.75, 0.239], ["Si", 0.125, 0.375, 0.1991], ["Si", 0.375, 0.125, 0.1991], ["Si", 0.125, 0.875, 0.1991], ["Si", 0.375, 0.625, 0.1991], ["Si", 0.625, 0.375, 0.1991], ["Si", 0.875, 0.125, 0.1991], ["Si", 0.625, 0.875, 0.1991], ["Si", 0.875, 0.625, 0.1991], ["Si", 0.0, 0.25, 0.1593], ["Si", 0.25, 0.0, 0.1593], ["Si", 0.0, 0.75, 0.1593], ["Si", 0.25, 0.5, 0.1593], ["Si", 0.5, 0.25, 0.1593], ["Si", 0.75, 0.0, 0.1593], ["Si", 0.5, 0.75, 0.1593], ["Si", 0.75, 0.5, 0.1593], ["Si", 0.125, 0.125, 0.1195], ["Si", 0.375, 0.375, 0.1195], ["Si", 0.125, 0.625, 0.1195], ["Si", 0.375, 0.875, 0.1195], ["Si", 0.625, 0.125, 0.1195], ["Si", 0.875, 0.375, 0.1195], ["Si", 0.625, 0.625, 0.1195], ["Si", 0.875, 0.875, 0.1195], ["Si", 0.9998, 0.9983, 0.0797], ["Si", 0.2533, 0.2485, 0.0811], ["Si", 0.9964, 0.4997, 0.0794], ["Si", 0.2475, 0.7541, 0.0817], ["Si", 0.5026, 0.0009, 0.0786], ["Si", 0.7457, 0.2522, 0.077], ["Si", 0.5036, 0.4958, 0.081], ["Si", 0.7521, 0.75, 0.0791], ["Si", 0.1274, 0.3732, 0.0432], ["Si", 0.3759, 0.1277, 0.0397], ["Si", 0.124, 0.87, 0.0396], ["Si", 0.3837, 0.6346, 0.0473], ["Si", 0.6134, 0.3746, 0.0354], ["Si", 0.8745, 0.1218, 0.0389], ["Si", 0.6325, 0.8793, 0.0384], ["Si", 0.8723, 0.6215, 0.0375], ["Si", 0.0315, 0.2214, 0.0052], ["Si", 0.2322, 0.0162, 0.0039], ["Si", 0.9866, 0.7608, 0.9991], ["Si", 0.2529, 0.5164, 0.0119], ["Si", 0.4911, 0.2425, 0.9934], ["Si", 0.7854, 0.9707, 0.9978], ["Si", 0.5144, 0.7373, 0.004], ["Si", 0.7133, 0.5297, 0.9997], ["B", 0.7028, 0.9983, 0.4801], ["O", 0.35, 0.8158, 0.843], ["B", 0.662, 0.5021, 0.6012], ["B", 0.0859, 0.7954, 0.8657], ["O", 0.3586, 0.4484, 0.9115], ["B", 0.3001, 0.8558, 0.8779], ["O", 0.2036, 0.6851, 0.5742], ["O", 0.6569, 0.0141, 0.5641], ["O", 0.5403, 0.5197, 0.4383], ["B", 0.7758, 0.9866, 0.7584], ["O", 0.6119, 0.6347, 0.9873], ["B", 0.4951, 0.4438, 0.6462], ["B", 0.8915, 0.3445, 0.8871], ["O", 0.2151, 0.6205, 0.9205], ["B", 0.3634, 0.2633, 0.8373], ["O", 0.2747, 0.6574, 0.7666], ["O", 0.424, 0.3564, 0.8213], ["O", 0.674, 0.8878, 0.6846], ["O", 0.1817, 0.7193, 0.7068], ["O", 0.297, 0.3157, 0.6739], ["O", 0.8627, 0.5134, 0.7097], ["O", 0.7976, 0.6115, 0.7674], ["O", 0.1348, 0.1213, 0.4926], ["B", 0.2411, 0.121, 0.5139], ["O", 0.4026, 0.0435, 0.5803], ["B", 0.8574, 0.5472, 0.796], ["O", 0.7191, 0.1178, 0.4924], ["O", 0.4546, 0.8624, 0.6578], ["B", 0.8014, 0.6081, 0.728], ["O", 0.2033, 0.7075, 0.4394], ["B", 0.1761, 0.704, 0.613], ["O", 0.529, 0.4407, 0.5039], ["P", 0.0289, 0.3843, 0.6202], ["O", 0.6134, 0.4271, 0.7892], ["O", 0.7228, 0.0237, 0.7925], ["B", 0.3693, 0.8793, 0.947], ["P", 0.5835, 0.8839, 0.6492], ["O", 0.6607, 0.4057, 0.5761], ["B", 0.6707, 0.1185, 0.9487], ["O", 0.443, 0.6475, 0.809], ["B", 0.9092, 0.1663, 0.739], ["O", 0.9555, 0.3983, 0.6596], ["O", 0.8315, 0.2454, 0.8735], ["O", 0.7592, 0.8684, 0.7471], ["O", 0.019, 0.3308, 0.8938], ["B", 0.6005, 0.9344, 0.5397], ["B", 0.1764, 0.6848, 0.4781], ["O", 0.1269, 0.1155, 0.9905], ["B", 0.7301, 0.8158, 0.7124], ["B", 0.7386, 0.2139, 0.4678], ["B", 0.8145, 0.5281, 0.9255], ["O", 0.7412, 0.6925, 0.7055], ["B", 0.7683, 0.6431, 0.4666], ["O", 0.2983, 0.1918, 0.6171], ["O", 0.8511, 0.0613, 0.7363], ["O", 0.0458, 0.0508, 0.4342], ["P", 0.0729, 0.3588, 0.935], ["O", 0.6918, 0.5657, 0.4863], ["O", 0.849, 0.7692, 0.6174], ["O", 0.1005, 0.7571, 0.828], ["O", 0.5258, 0.2631, 0.5445], ["O", 0.8856, 0.8649, 0.9857], ["O", 0.9761, 0.768, 0.8844], ["O", 0.2418, 0.6542, 0.6423], ["B", 0.2374, 0.7683, 0.5464], ["B", 0.6309, 0.0758, 0.5977], ["B", 0.3393, 0.3782, 0.946], ["O", 0.7086, 0.209, 0.4294], ["B", 0.3768, 0.6013, 0.7792], ["B", 0.1279, 0.6061, 0.9503], ["O", 0.5978, 0.1438, 0.9801], ["O", 0.7868, 0.3235, 0.4803], ["O", 0.9506, 0.6012, 0.8164], ["O", 0.7303, 0.605, 0.593], ["B", 0.3907, 0.9318, 0.5624], ["O", 0.4855, 0.0623, 0.4423], ["O", 0.8374, 0.6523, 0.9232], ["O", 0.6137, 0.0147, 0.6323], ["O", 0.0971, 0.5924, 0.4877], ["B", 0.4357, 0.1302, 0.472], ["O", 0.2907, 0.9597, 0.964], ["B", 0.3864, 0.6969, 0.8418], ["O", 0.8229, 0.4309, 0.8063], ["O", 0.3804, 0.8774, 0.9073], ["O", 0.764, 0.4756, 0.9577], ["O", 0.3625, 0.878, 0.4132], ["O", 0.7517, 0.0238, 0.9537], ["P", 0.4823, 0.3754, 0.7783], ["B", 0.7358, 0.7163, 0.6109], ["B", 0.1735, 0.6893, 0.7458], ["O", 0.893, 0.6406, 0.4727], ["O", 0.9436, 0.8334, 0.6818], ["O", 0.7376, 0.9671, 0.4437], ["O", 0.175, 0.8609, 0.8842], ["O", 0.278, 0.8801, 0.5599], ["O", 0.4104, 0.4887, 0.7624], ["B", 0.9259, 0.5103, 0.6761], ["O", 0.2032, 0.2065, 0.4336], ["O", 0.8381, 0.4546, 0.8939], ["B", 0.9767, 0.5597, 0.4879], ["B", 0.7064, 0.1341, 0.8103], ["O", 0.1561, 0.4234, 0.6198], ["O", 0.9043, 0.8646, 0.4074], ["O", 0.4922, 0.8751, 0.5475], ["B", 0.2204, 0.6315, 0.6814], ["O", 0.0614, 0.6889, 0.7638], ["B", 0.3459, 0.2842, 0.6383], ["O", 0.4782, 0.2476, 0.4774], ["O", 0.3393, 0.4534, 0.98], ["O", 0.2334, 0.7513, 0.5068], ["B", 0.6055, 0.2916, 0.5745], ["B", 0.1281, 0.125, 0.4525], ["O", 0.4424, 0.8003, 0.9675], ["B", 0.5854, 0.5086, 0.4754], ["O", 0.9669, 0.262, 0.7399], ["O", 0.3682, 0.6177, 0.8718], ["O", 0.7216, 0.7257, 0.441], ["O", 0.3477, 0.0816, 0.4959], ["O", 0.7305, 0.241, 0.7913], ["O", 0.4463, 0.3504, 0.6237], ["O", 0.2292, 0.5136, 0.6958], ["O", 0.0714, 0.7752, 0.6207], ["O", 0.6665, 0.1847, 0.9152], ["O", 0.6007, 0.5024, 0.6361], ["B", 0.3129, 0.5607, 0.9026], ["B", 0.7227, 0.3647, 0.7957], ["O", 0.0482, 0.4956, 0.9439], ["O", 0.3063, 0.1812, 0.853], ["B", 0.9322, 0.3172, 0.5734], ["O", 0.6657, 0.1327, 0.8484], ["O", 0.2031, 0.3187, 0.9401], ["O", 0.6325, 0.7834, 0.6189], ["O", 0.9491, 0.4481, 0.5036], ["O", 0.6529, 0.9115, 0.5041], ["O", 0.1637, 0.6176, 0.9899], ["O", 0.4346, 0.4843, 0.6784], ["O", 0.9653, 0.6114, 0.6553], ["O", 0.9441, 0.4399, 0.5857], ["O", 0.9923, 0.2511, 0.603], ["B", 0.3188, 0.4351, 0.684], ["B", 0.0359, 0.683, 0.803], ["B", 0.3133, 0.1319, 0.5829], ["O", 0.8707, 0.3793, 0.4031], ["P", 0.9571, 0.7552, 0.6475], ["B", 0.9435, 0.715, 0.9181], ["O", 0.422, 0.2789, 0.953], ["O", 0.236, 0.156, 0.5521], ["O", 0.4784, 0.2669, 0.7537], ["O", 0.8815, 0.2774, 0.5404], ["B", 0.8702, 0.3533, 0.5081], ["O", 0.6412, 0.2008, 0.5996], ["B", 0.7209, 0.1875, 0.8795], ["O", 0.3659, 0.372, 0.41], ["O", 0.0282, 0.715, 0.9507], ["O", 0.9854, 0.2854, 0.9628], ["B", 0.5089, 0.3187, 0.509]]}, "definitions": "The barrier for holes is the channel's valence edge less the insulator's, and that for electrons is the insulator's conduction edge less the channel's. By our own rule, the glass's valence edge passes over one filled level for every 20 anions, which in oxides usually puts it 0.2 to 0.7 eV under the highest, and with nitrogen can put it further. Its conduction edge passes over up to as many empty levels that are spread over fewer than ten atoms.", "run_times": ["r²SCAN and HSE06 on the channel's crystal in our DFT code (8 atoms): 26 s on 16 vCPUs (Intel Xeon).", "melt, quench and vibrations of the glass with PET-MAD, 6 runs (130 atoms): 2,866 to 3,003 s each on 4 vCPUs (AMD EPYC).", "r²SCAN relaxation of the glass in our DFT code, with no result: 2,467 s on 16 vCPUs (Intel Xeon).", "r²SCAN relaxation of the glass in our DFT code, 5 runs (130 atoms): 525 to 730 s each on 16 vCPUs (AMD EPYC, Intel Xeon).", "levels of the glass in our DFT code, once with HSE06 and twice with dielectric-dependent PBE0, 5 runs (130 atoms): 299 to 601 s each on 16 vCPUs (AMD EPYC, Intel Xeon).", "melt and quench of the insulator on the channel with PET-MAD, 10 runs (244 atoms): 558 to 1,752 s each on 16 vCPUs (AMD EPYC, Intel Xeon).", "r²SCAN relaxation of the stack in our DFT code, 10 runs (244 atoms): 106 to 374 s each on 16 vCPUs (AMD EPYC, Intel Xeon)."]}